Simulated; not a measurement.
{"formula": "Sr2Pt6BSb", "space_group": "R-3m", "property": "electric field gradients and quadrupole couplings", "method": {"name": "r²SCAN", "program": "dft", "known_error": "These runs use's own PAW data, which differ from the ground state's."}, "notes": ["The gradients are for atoms at rest. Vzz is the tensor's principal value of largest size. A coupling is the size of eQVzz/h, for the isotope's tabulated quadrupole moment Q (Stone, IAEA, INDC(NDS)-0833, 2021).", "Spin–orbit coupling is left out, which can move the gradients at and beside Pt and Sb. In our tests it moved some heavy elements' by next to nothing, and Bi's in Bi₂Se₃ by over half.", "We haven't compared a gradient at Pt with measurement, so the known error doesn't cover it."], "caution": "Some of these results are doubtful; see the notes after them.", "values": {"sites": {"Sr": {"Vzz_1e21_V_per_m2": 2.08, "asymmetry": 0.0, "isotope": "87Sr", "quadrupole_coupling_size_MHz": 15.4, "highest_NQR_line_MHz": 2.56}, "Pt": {"Vzz_1e21_V_per_m2": -11.8, "asymmetry": 0.09, "Vzz_axis": "at 14° to its shortest bond (to B)"}, "B": {"Vzz_1e21_V_per_m2": -0.03}, "Sb": {"Vzz_1e21_V_per_m2": -11.0, "asymmetry": 0.0, "isotope": "121Sb", "quadrupole_coupling_size_MHz": 145, "highest_NQR_line_MHz": 43.5}}}, "structure": {"cell": {"a": 5.891, "c": 19.315}, "sites": [["Sr", "6c", 0, 0, 0.2189], ["Pt", "18h", 0.1583, 0.8417, 0.6088], ["B", "3a", 0, 0, 0], ["Sb", "3b", 0, 0, 0.5]], "relaxed_in": "r²SCAN", "starting_structure": "a calculated one from the Alexandria database"}, "ground_state": {"method": "r²SCAN", "program": "dft", "energy_above_hull_meV_per_atom": 34, "magnetic_order": "none"}, "notes_on_the_results": {"notes": ["Among the atoms of Pt, Vzz lies along 3 different directions.", "By Löwdin's projections in the DFT code, Pt's d orbitals hold 9.02 electrons, and dxy + dx²−y² − (dxz + dyz)/2 − dz² is +0.26, with z along the axis of Vzz. These counts move charge from anions to cations, so they compare only between sites with like neighbours, and to about 0.03 electron. A positive imbalance makes Vzz more positive, but uneven p orbitals, which aren't counted, often outweigh it.", "The gradient at Pt is what is left of large parts that cancel.", "At Sr, B and Sb, a coarser mesh of k-points may change the gradient by up to a quarter, or by 0.04 × 10²¹ V/m² where it is small.", "At B the asymmetry comes out as 0.00, and 11B's coupling and highest NQR line as 0.025 and 0.012 MHz. Only Vzz is given as a value, and it shows only that the gradient is near zero, since in a metal so small a one may be mostly the k-mesh's noise."]}, "run_times": {"this_property": ["r²SCAN single point with electric field gradients (10 atoms, 1,960 k-points): 1.7 min on 4 vCPUs (Intel Xeon).", "r²SCAN single point with electric field gradients on a coarser k-mesh as a check (10 atoms, 11×11×11 k-mesh): 1.8 min on 4 vCPUs (Intel Xeon).", "r²SCAN single point (10 atoms, 675 k-points): 29 s on 4 vCPUs (AMD EPYC).", "Together these used 16 vCPU-minutes."]}}